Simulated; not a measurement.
{"formula": "Sr2Pd3Ga2", "space_group": "C2/m", "property": "plasma frequency and Fermi velocity", "method": {"name": "r²SCAN", "program": "The DFT code and BoltzTraP2 26.3.1", "known_error": "In our tests on 28 metals, its plasma frequencies missed the measured ones by 13% in the median and were mostly too high, most of all in the magnets Fe and FeSn, at 1.7 and 2.6 times the measured."}, "notes": ["BoltzTraP2 interpolated the bands from 7962 irreducible k-points. The sums over the Fermi surface are at 300 K, without spin–orbit coupling. The plasma frequency is Drude's, unscreened. All electrons are taken to have one mean free path λ, which isn't calculated. Correlations that make electrons heavier are left out."], "structure": {"cell": {"a": 11.526, "b": 4.021, "c": 7.318, "beta": 115.07}, "sites": [["Sr", "4i", 0.3698, 0, 0.2487], ["Pd", "2a", 0, 0, 0], ["Pd", "4i", 0.153, 0, 0.4313], ["Ga", "4i", 0.3643, 0, 0.7817]], "relaxed_in": "r²SCAN", "starting_structure": "a calculated one from the Alexandria database"}, "values": {"plasma_frequency_eV": 4.16, "rms_fermi_velocity_1e5_m_per_s": 5.67, "resistivity_times_mean_free_path_1e-16_ohm_m2": 17.5, "lowest_plasma_frequency_eV": 2.54, "highest_plasma_frequency_eV": 4.99, "resistivity_times_mean_free_path_along_best_axis_1e-16_ohm_m2": 13.5, "resistivity_times_mean_free_path_along_worst_axis_1e-16_ohm_m2": 37.8}, "ground_state": {"method": "r²SCAN", "program": "dft", "energy_above_hull_meV_per_atom": 84, "magnetic_order": "none"}, "notes_on_the_results": {"notes": ["The plasma frequency is 4.99 eV along b, 4.54 at 16° from the normal to the ab plane and 2.54 at 16° from a, with a root mean square of 4.16. On their own k-mesh, these sums have 0.45 states per eV and atom at the Fermi level.", "The resistivity times λ is 13.5 × 10⁻¹⁶ Ω m² along b, 14.2 at 17° from the normal to the ab plane and 37.8 at 17° from a, with a harmonic mean of 17.5."]}, "run_times": {"this_property": ["r²SCAN single point with band energies, 14 runs (7 atoms, 300 k-points): from 8 s (bands at 144 k-points) to 28 s (bands at 1,593 k-points) on 16 vCPUs, summing to 3.8 min.", "BoltzTraP2, band interpolation and Boltzmann transport, 4 runs (7 atoms): from 5 s (4 bands, 144 irreducible k-points) to 41 s (5 bands, 2,732 irreducible k-points) on 4 vCPUs (AMD EPYC), summing to 59 s.", "BoltzTraP2, band interpolation and Boltzmann transport (7 atoms, 5 bands, 7,962 irreducible k-points): 2.6 min on 32 vCPUs (Intel Xeon).", "Together these used 2.5 vCPU-hours."]}}